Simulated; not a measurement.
{"formula": "ScTiSe3", "space_group": "C2/m", "property": "band gap", "method": {"name": "HSE06, without phonons or spin–orbit coupling", "program": "dft", "known_error": "In our tests on 44 magnetic insulators of 3d metals, HSE06 missed the measured gap, mostly an edge of absorption, by 0.7 eV on average, and was usually too wide."}, "notes": ["Whether the gap is direct is judged in the zone of the magnetic cell, which is twice as large as the crystal's primitive cell and folds its bands.", "HSE06 can hold up moments and open a false gap in a compound that is really a metal, as many with one d electron or a mixed valence are.", "The remaining notes are on the crystal's structure and ground state.", "r²SCAN can give a metal moments that are too large, or that the real one lacks, and can choose the wrong order."], "caution": "The crystal's structure or ground state is in some doubt; see the notes after the results.", "structure": {"cell": {"a": 6.495, "b": 11.466, "c": 6.466, "beta": 109.24}, "sites": [["Sc", "4g", 0, 0.1663, 0], ["Ti", "4h", 0, 0.3472, 0.5], ["Se", "4i", 0.2601, 0, 0.25], ["Se", "8j", 0.2426, 0.1755, 0.7367]], "relaxed_in": "r²SCAN", "starting_structure": "a calculated one from the Alexandria database"}, "values": {"band_gap_eV": 1.07, "gap_type": "indirect", "least_direct_gap_eV": 1.29, "sizes_of_the_largest_moments_within_atomic_spheres_μB": {"Ti": 0.82}}, "ground_state": {"method": "r²SCAN", "program": "dft", "energy_above_hull_meV_per_atom": 76, "band_gap_eV": 0.0, "magnetic_order": "antiferromagnetic"}, "notes_on_the_results": {"notes": ["The structure was relaxed as a metal's, since r²SCAN leaves it no gap.", "The remaining notes are on the crystal's structure and ground state.", "The ground state's bands, in r²SCAN, touch or overlap only slightly, and that functional can close a real gap."]}, "run_times": {"this_property": ["HSE06 single point with band energies, 2 runs (20 atoms, 45 k-points, spin-polarised): 2.1 min (bands at 8 k-points) and 2.2 min (bands at 5 k-points) on 32 vCPUs (AMD EPYC)."]}}